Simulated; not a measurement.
{"series": "S in place of Co at the grain boundaries of CoAl (CsCl type)", "what_changes": "the boundary", "about": "These values are gathered from the members' own records, and the series may have further members that aren't given here. A pair of members is compared in the methods that have both. The methods disagree on it if two put it in opposite orders, each by more than any stated margin, and it's otherwise too close to tell if one is within that margin. Signs are counted likewise. A percentage is null where the mean size is within the margin. Agreement between methods doesn't show that they're right.", "quantities": [{"quantity": "segregation energy, in eV: the guest's lowest form at the boundary less its lowest in the bulk, so negative where it's bound", "methods_and_checks": ["A guest is kept to its named sort of site, in the bulk too, though it may prefer another. In our tests on 6 cases in conducting compounds, twice the area moved the lowest segregation energy by 0.03 eV on average (3% of the mean size, and at most 0.05 eV), and the change in the work of separation by 0.02 eV on average (2% of the mean size, and at most 0.03 eV). Harder searches on other potentials found a form over 0.05 eV lower, in the bulk or at the boundary, in 1 of 20 random cases, and on the faces in 1 of 20. The wider cells were of NiAl, RuAl and TiN, the searches were in those, ZrN and TaN, and neither had a silicide or an antisite. Too few measurements could be compared to pass or fail our segregation energies in conducting compounds. Against the only one, a loosely measured free energy in NiAl, r²SCAN bound the guest too strongly, by 438% of the measured size."], "members": [{"member": "Σ3 (112)[1-10] symmetric tilt boundary"}, {"member": "Σ5 (310)[001] symmetric tilt boundary"}, {"member": "Σ9 (221)[1-10] symmetric tilt boundary"}]}, {"quantity": "change in the ideal work of separation, in eV for each guest, when the boundary is parted into two free faces, with the guest in its lowest form on or just under either face", "methods_and_checks": ["A guest is kept to its named sort of site, in the bulk too, though it may prefer another. In our tests on 6 cases in conducting compounds, twice the area moved the lowest segregation energy by 0.03 eV on average (3% of the mean size, and at most 0.05 eV), and the change in the work of separation by 0.02 eV on average (2% of the mean size, and at most 0.03 eV). Harder searches on other potentials found a form over 0.05 eV lower, in the bulk or at the boundary, in 1 of 20 random cases, and on the faces in 1 of 20. The wider cells were of NiAl, RuAl and TiN, the searches were in those, ZrN and TaN, and neither had a silicide or an antisite. Too few measurements could be compared to pass or fail our changes to cohesion in conducting compounds. r²SCAN had the right sign for 0 of 2 guests that mechanical tests find to strengthen NiAl's boundaries, or for 2 of 2 with the guest left where the cut finds it. No other compound was checked."], "members": [{"member": "Σ3 (112)[1-10] symmetric tilt boundary"}, {"member": "Σ5 (310)[001] symmetric tilt boundary"}, {"member": "Σ9 (221)[1-10] symmetric tilt boundary"}]}]}